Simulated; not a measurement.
{"formula": "NaNbN2", "space_group": "R-3m", "property": "orbital make-up of the electronic states", "method": {"name": "r²SCAN, with Löwdin's projections of the states", "program": "our DFT code", "known_error": "In our tests on 61 crystals, our DFT code and VASP agreed within 0.05 eV on a centre and 1 point on a share nine times in ten, but another choice of orbitals often changes a share by 10 to 60% of itself, and typically moves a centre by 0.1 eV, or by 0.3 for an early metal's d and 0.7 for a metal's p."}, "notes": ["Our DFT code projects the states on free atoms' orbitals, made orthogonal by Löwdin's method, and our own script averages over energy, so counts and shares are approximate.", "A shell's centre is the mean energy of the middle 80% of its filled states, over all its element's atoms, and its marks are the means around their 10% and 90% points. Its count includes its share of the bonds, so a formally empty shell has one too.", "What a shell has below the lowest energy that is counted, as in the 2s bands of N, O and F, is left out, so its count can be short.", "Energies are from the valence-band top, and states are counted down to −12 eV. A shell may have gaps between its marks, so its centre is a mean and needn't be a level. Weight in a distant band can pull a mark far out, and the centre too.", "The shares of the highest filled and the lowest empty state are means over any states that are degenerate with them. Those within 0.3 eV can differ, since a flatter band nearby can outweigh that state.", "The rest of the states lies in shells that aren't named, such as most elements' outer s, or in no orbital, as between the atoms. Most metals' empty p shells aren't projected on, so their neighbours' counts and shares take in part of that weight.", "The remaining notes are on the crystal's structure and ground state.", "A real form can lie above another if it is made at high pressure or temperature. DFT can also misrank two forms, as r²SCAN puts rutile above anatase, and hcp Co above bcc.", "The gap in r²SCAN is typically 20 to 30% too narrow, by our tests."], "values": {"filled_shells": {"Nb 4d": {"electrons_per_atom": 2.8, "centre_eV": -3.76, "lower_mark_eV": -5.0, "upper_mark_eV": -1.8}, "N 2p": {"electrons_per_atom": 4.2, "centre_eV": -2.6, "lower_mark_eV": -4.7, "upper_mark_eV": -0.7}}, "shares_within_0.3_eV_of_the_valence_band_top_percent": {"N 2p": 94, "Nb 4d": 3, "the rest": 3}, "shares_within_0.3_eV_of_the_conduction_band_bottom_percent": {"Nb 4d": 64, "N 2p": 27, "the rest": 10}, "shares_of_the_highest_filled_state_percent": {"N 2p": 98, "the rest": 2}, "shares_of_the_lowest_empty_state_percent": {"Nb 4d": 66, "N 2p": 24, "the rest": 10}}, "structure": {"cell": {"a": 3.126, "c": 16.883}, "sites": [["Na", "3a", 0, 0, 0], ["Nb", "3b", 0, 0, 0.5], ["N", "6c", 0, 0, 0.2312]], "relaxed_in": "r²SCAN", "starting_structure": "a calculated one from the Materials Project"}, "ground_state": {"method": "r²SCAN", "program": "our DFT code", "energy_above_hull_meV_per_atom": 12, "magnetic_order": "none"}, "notes_on_the_results": {"notes": ["The remaining notes are on the crystal's structure and ground state.", "The crystal lies 12 meV per atom above another structure of this formula, one from our own calculations in space group P2/c."]}, "run_times": {"this_property": ["Our DFT code, r²SCAN single point with density of states (4 atoms, 9×9×9 k-mesh, 21×21×21 k-mesh for the density of states): 14 s on 4 vCPUs (AMD EPYC)."]}}